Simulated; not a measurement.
{"series": "MoOCl4* + H* → MoOCl3* + HCl*, on the clean faces of conductors", "what_changes": "the face", "about": "These values are gathered from the members' own records, and the series may have further members that aren't given here. A pair of members is compared in the methods that have both. The methods disagree on it if two put it in opposite orders, each by more than any stated margin, and it's otherwise too close to tell if one is within that margin. Signs are counted likewise. A percentage is null where the mean size is within the margin. Agreement between methods doesn't show that they're right.", "quantities": [{"quantity": "the reaction's energy, in eV", "methods_and_checks": ["Plane-wave PAW DFT. rev-vdW-DF2 made the structures and vibrations, from starts that learned potentials proposed, and r²SCAN+rVV10, optB88-vdW and RPBE are single points on those structures. optB88-vdW is close kin to rev-vdW-DF2, so their agreement shows little, and RPBE has no dispersion, so it binds large fragments too weakly. A star marks what is adsorbed. Each fragment is alone in its cell on a clean face, where a film that grows is crowded and rough. Energies are electronic, with no zero-point energy unless they say so. Against 9 binding energies of H, O and small molecules on Ru, Rh and Ir, derived from measurements, the mean absolute error was 0.33 eV (29% of the mean size) in rev-vdW-DF2, 0.49 (43%) in r²SCAN+rVV10, 0.33 (29%) in optB88-vdW and 0.29 (25%) in RPBE. In rev-vdW-DF2, all of them were too strong. RPBE's error is mostly that of NH₃ and two alkanes, which it binds too weakly or not at all. In rev-vdW-DF2, 7 differences between them of over 0.2 eV (0.61 on average) were 25% off, and 100% had the right sign. So rev-vdW-DF2 missed our pass mark (0.2 eV and 25%, with differences under 50% off and 85% right in sign). Trends between faces are barely tested. No measured case had a halogen, a precursor or a large ligand, or was on Mo or a compound. In all 26 whole reactions that were checked against tabulated enthalpies (of metal halides, carbonyls and RuO₄), all four methods put the way from the gaseous precursor to the film too far uphill, by a mean 1.6 to 1.9 eV a molecule (47% to 57% of the mean size). Their spread doesn't show this error, and how it's shared among the steps is unknown."], "members": [{"member": "Mo(110)", "rev-vdW-DF2": 1.43, "r²SCAN+rVV10": 1.57, "optB88-vdW": 1.4, "RPBE": 1.38}, {"member": "Mo(321)", "rev-vdW-DF2": 1.14, "r²SCAN+rVV10": 1.22, "optB88-vdW": 1.17, "RPBE": 1.04}, {"member": "Mo₃Si(110)", "rev-vdW-DF2": 0.41, "r²SCAN+rVV10": 0.46, "optB88-vdW": 0.44, "RPBE": 0.53}, {"member": "Mo₅Si₃(110)", "note": "MoOCl3* is 0.71 eV higher in rev-vdW-DF2 in the lowest pose found with no bond past the usual limit.", "rev-vdW-DF2": 0.72, "r²SCAN+rVV10": 0.84, "optB88-vdW": 0.69, "RPBE": 0.37}, {"member": "hexagonal MoSi₂(10-11)", "rev-vdW-DF2": 0.67, "r²SCAN+rVV10": 1.09, "optB88-vdW": 0.64, "RPBE": 0.42}, {"member": "tetragonal MoSi₂(110)", "rev-vdW-DF2": 0.42, "r²SCAN+rVV10": 0.38, "optB88-vdW": 0.47, "RPBE": 0.39}, {"member": "tetragonal MoSi₂(112)", "note": "MoOCl4* moves distant atoms of the slab by up to 0.46 Å, so its energy may include a change of the face itself.", "rev-vdW-DF2": 0.39, "r²SCAN+rVV10": 0.45, "optB88-vdW": 0.52, "RPBE": 0.65}, {"member": "β-Mo₂N(001)", "rev-vdW-DF2": 1.03, "r²SCAN+rVV10": 1.09, "optB88-vdW": 0.99, "RPBE": 1.03}]}, {"quantity": "the barrier, as the rise from the reactants to the highest of them, the top and the products, in eV"}]}